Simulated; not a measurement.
{"formula": "Y6IrGe2", "space_group": "P-62m", "property": "relaxed structure and formation energy", "method": {"name": "r²SCAN", "program": "dft", "known_error": "On alloys and other crystals with few anions or none in our tests, it missed measured formation enthalpies by 0.05 eV per atom and volumes by 1.5% on average. Its competing phases and elements may have used any of our builds. Put on one zero, their energies agreed within 0.13 meV per atom in nine of ten, but about one magnetic run in fifty ended in another state."}, "notes": ["A learned potential took the relaxation's first steps, and DFT finished it. No distortion of lower symmetry was looked for, except any that an order of spins or orbitals brings, so the crystal may be unstable against one.", "The values with spin–orbit coupling rest on a further run, with no atom moved and the spins started along c. All the others leave it out.", "The hull is built from a list of measured and predicted phases of these elements, in the same method. Most of those were relaxed by a learned potential and then loosely by DFT, which in a few left the potential's cell as it was.", "In our tests the cohesive energies of 22 transition metals missed by 0.4 eV per atom on average, and a compound carries its elements' errors in proportion.", "The states at the Fermi level are averaged over about 0.1 eV.", "A label such as Y1 counts that element's sites, in the structure's order.", "The formation energy is relative to hcp Y (ferromagnetic in r²SCAN, unlike the real metal; the moments lower that metal by about 40 meV per Y atom), fcc Ir and diamond Ge.", "Our list of phases has no other structure of this formula, so none was compared.", "r²SCAN can give a metal moments that are too large, or that the real one lacks, and can choose the wrong order."], "values": {"formation_energy_eV_per_atom": -0.754, "energy_above_hull_meV_per_atom": 62, "cohesive_energy_eV_per_atom": 5.15, "band_gap_eV": 0.0, "states_at_fermi_level_per_eV_per_atom": 0.58, "unenhanced_sommerfeld_coefficient_mJ_per_K2_per_mol_of_atoms": 1.37, "density_g_per_cm3": 6.32, "volume_Å3_per_atom": 25.42, "magnetic_order": "ferromagnetic", "kind_of_order_is_decided_in_this_method": true, "net_moment_μB_per_formula_unit": 1.55, "formation_energy_with_spin_orbit_eV_per_atom": -0.754, "band_gap_with_spin_orbit_eV": 0.0, "states_at_fermi_level_with_spin_orbit_per_eV_per_atom": 0.6, "dimensions_of_bonding": 3, "is_polar": false, "nearest_neighbours_Å": {"Y–Ir": 2.92, "Y–Ge": 2.99}, "neighbours": {"Y1": "1 Ir at 3.17 Å, 4 Ge at 3.21 Å and 6 Y (2 at 3.45 and 4 at 3.51 Å)", "Y2": "2 Ir at 2.92 Å, 2 Ge at 2.99 Å and 8 Y (2 at 3.43, 2 at 3.45 and 4 at 3.51 Å)", "Ir": "9 Y (6 at 2.92 and 3 at 3.17 Å) [tricapped trigonal prism]", "Ge": "9 Y (3 at 2.99 and 6 at 3.21 Å)"}, "lowest_mixture_of_other_formulas": [{"formula": "Y5Ge3", "space_group": "P6_3/mcm", "share_of_atoms": 0.593, "formation_energy_eV_per_atom": -0.927, "structure_is_from": "the Materials Project"}, {"formula": "Y5Ir2", "space_group": "C2/c", "share_of_atoms": 0.389, "formation_energy_eV_per_atom": -0.685, "structure_is_from": "the Materials Project"}, {"formula": "Y", "share_of_atoms": 0.018}], "energy_above_that_mixture_meV_per_atom": 62}, "structure": {"cell": {"a": 7.855, "c": 4.281}, "sites": [["Y", "3f", 0.4039, 0, 0], ["Y", "3g", 0.7476, 0, 0.5], ["Ir", "1a", 0, 0, 0], ["Ge", "2d", "1/3", "2/3", 0.5]], "relaxed_in": "r²SCAN", "before_relaxation": {"source": "a calculated one from the Open Quantum Materials Database", "space_group": "P-62m", "cell": {"a": 7.847, "c": 4.302}, "sites": [["Y", "3f", 0.4052, 0, 0], ["Y", "3g", 0.7494, 0, 0.5], ["Ir", "1a", 0, 0, 0], ["Ge", "2d", "1/3", "2/3", 0.5]]}}, "run_times": {"relaxation_and_ground_state": ["The learned potential PET-MAD, first guess at the structure, which DFT may not use (9 atoms): 19 s on 4 vCPUs (AMD EPYC).", "r²SCAN single point, 9 runs (9 atoms): from 10 s (225 k-points, light settings) to 59 s (225 k-points, spin-polarised, light settings) on 4 vCPUs, summing to 4.4 min.", "r²SCAN single point, 6 runs (spin-polarised): from 29 s (9 atoms, 588 k-points) to 2.0 min (18 atoms, 162 k-points, light settings) on 16 vCPUs (AMD EPYC), summing to 6.0 min.", "r²SCAN relaxation (9 atoms, 225 k-points, spin-polarised, 5 steps): 19 s on 16 vCPUs (AMD EPYC).", "r²SCAN relaxation (9 atoms, 225 k-points, 4 steps): 27 s on 4 vCPUs (AMD EPYC).", "r²SCAN single point with band energies (9 atoms, 588 k-points, bands at 116 k-points, spin-polarised): 35 s on 16 vCPUs (AMD EPYC).", "r²SCAN single point with density of states (9 atoms, 112 k-points, 896-point k-mesh for the density of states, spin-polarised): 16 s on 16 vCPUs (AMD EPYC).", "r²SCAN+SOC single point with density of states (9 atoms, 112 k-points, 896-point k-mesh for the density of states): 30 s on 16 vCPUs (AMD EPYC).", "Together these used 2.4 vCPU-hours."]}}